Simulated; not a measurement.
{"defect": "interstitial H", "place": "3.5 Å into the amorphous Al₂O₃ from interface 1, orthorhombic Hf₀.₅Zr₀.₅O₂(100) under amorphous Al₂O₃", "stack": "orthorhombic Hf₀.₅Zr₀.₅O₂(100) on amorphous Al₂O₃", "series": ["interstitial H in a stack of orthorhombic Hf₀.₅Zr₀.₅O₂(100) on amorphous Al₂O₃, by its depth at interface 1, orthorhombic Hf₀.₅Zr₀.₅O₂(100) under amorphous Al₂O₃", "interstitial H beside site 253 in a stack of orthorhombic Hf₀.₅Zr₀.₅O₂(100) on amorphous Al₂O₃, and in stacks of the same bonding, by the share of Zr among Hf and Zr"], "model": "The clean cell has 285 atoms and is 11.3 × 11.3 Å in the plane. It repeats 13 Å of orthorhombic Hf₀.₅Zr₀.₅O₂ and 11 Å of amorphous Al₂O₃, with no vacuum. The periodic stack has 13 Å of orthorhombic Hf₀.₅Zr₀.₅O₂(100), at its own lattice, and 11 Å of amorphous Al₂O₃, with two abrupt interfaces and no hydrogen. The crystal's longest axis is normal to the interfaces, so it is polarised along them, and not across them. The glass was melted and quenched between the crystal's faces, with springs to keep the crystal whole, on the learned potential NEP89, and then annealed on the learned potential PET-MAD, while a restraint kept the layers from polarising along the normal. This one was chosen from 8 that r²SCAN relaxed, by their energies, gaps, built-in fields and odd coordinations. It was made with Hf, of which Zr then replaced half, in an ordered pattern. r²SCAN aged it by keeping whichever of 322 local disturbances lowered it, and relaxed its atoms and its period. The disorder of so small a cell leaves a built-in field of about 0.3 V/nm in the orthorhombic Hf₀.₅Zr₀.₅O₂, in r²SCAN. It is one model of many possible local structures.", "method": "Plane-wave PAW DFT in our DFT code, with waves that fade out about a cutoff of 510 eV and end at 561, the one k-point (¼, ¼, ¼) and 0.01 eV of Gaussian smearing. The meta-GGA r²SCAN and the screened hybrid HSE06 each relaxed all the atoms, at a fixed lattice. The learned potential PET-MAD, which knows no charge, relaxed 70 starts near this site and proposed 30 forms. Rough neutral single points, and then the relaxed states' orbitals, suggested which charges could be stable with the Fermi level between about 0.0 and 5.8 eV on HSE06's scale below. No charge past ±4 was tried, nor past ±2 in a cell that differs from the clean one only by an O atom or an added H. r²SCAN relaxed the likeliest forms, and some that were built by rule, with the charge +1, 0 or −1. In each charge that it held, it also relaxed any new form among the lowest two that another learned potential found from those forms and 32 or more distortions. That search had two rounds, whose starts and forms are counted together, repeats included. The second had more and other distortions, and handed up to twice as many forms to r²SCAN. HSE06 relaxed the lowest of them and further starts, with the charge +1, 0 or −1. Each charge's lowest state was then solved again, in every functional, with a free spin and a search for lower electronic states. A charge counts only if it stays at the defect. Its periodic images are removed by this study's own solution of Komsa and Pasquarello's model, with a Gaussian charge and a fitted dipole between layers of calculated permittivity, lined up at the far atoms. As a check, HSE06 relaxed each state again in a cell of twice the area, without that search. A layer's band edges are calculated apart, in the same functional on a k-mesh, and lined up by the potential at its inner atoms. They are the bulk material's, and lack a thin layer's confinement, though a monolayer's are those of the lone sheet. A crystal's have r²SCAN's shift from spin–orbit coupling, which nothing else has, and a glass's lie in the tails of its bands. No energy has vibrations or temperature.", "known_errors": "Against 10 measured levels of dangling bonds at Si and SiC under SiO₂, HSE06 was 0.58 eV off on average (28% of the gap). That failed our check, as it did no better between like cases than predicting no change. On Si its +1/0 levels were on average 0.31 eV too low (28%), and its 0/−1 levels 0.13 eV too high (12%). On SiC those of a C adatom over a second-layer C, which may not be the measured centre, were 2.01 eV too high (62%). Against 46 measured levels of main-group defects in bulk crystals, placed in the middle of such stacks' channels, HSE06 gave a value for 43, and was 0.13 eV off on average (7% of the gap). That missed our marks, but beat predicting no change between like cases. Against 24 measured levels of transition metals placed likewise, HSE06 was 0.18 eV off on average (13% of the gap). That passed our check. Against 9 measured levels in insulators, which are less surely assigned, HSE06 gave a value for 7, and was 0.54 eV off on average (8% of the insulator's calculated gap), mostly too low. That missed our marks, but beat predicting no change between like cases. Against 36 measured valence offsets at insulators, HSE06 was 0.73 eV off on average (36% of their size), mostly too low. That missed our marks, but beat predicting no change between like cases. HSE06's isotropic hyperfine couplings were a median of 22% from 9 measured ones. That missed our marks, but beat predicting no change between like cases. A 4×4 k-mesh moved r²SCAN's formation energies of seven defects by up to 0.03 eV (about 1%) in a stack on Si that is 12 Å wide, and a Si vacancy's by 0.18 eV (about 5%) in one of 11 Å. The search for forms had one round unless the method says two, and it can miss a lower one, above all in a glass. After one round, a harder search put some charge over 0.1 eV lower in r²SCAN in 18 of 70 random defects, by 0.55 eV on average (19% of those formation energies) and up to 1.3. After two, a third round did so in 8 of 50 others, by 0.47 eV on average (23% of those formation energies) and up to 1.0. A state with fewer than two unpaired electrons had our DFT code's light search for lower electronic states, and its standard one lowered none of 180 such states. In 139 defects, VASP's r²SCAN levels on the same structures differed by 0.02 eV on average (0.8% of the first layer's HSE06 gap).", "notes": ["In charge +1 it lies 1.4 Å into the amorphous Al₂O₃ from interface 1, orthorhombic Hf₀.₅Zr₀.₅O₂(100) under amorphous Al₂O₃.", "In HSE06 the valence band of amorphous Al₂O₃ reaches into the gap of orthorhombic Hf₀.₅Zr₀.₅O₂, to 0.46 eV, so a level or a Fermi level under that lies in that band.", "At a level outside the gap of orthorhombic Hf₀.₅Zr₀.₅O₂, one of the two charges would in time give its carrier to those bands. It stays at the defect here, since this thin cell's gap is wider or its own atoms hold it."], "conventions": "Edges, levels and orbitals count from each functional's own valence edge of orthorhombic Hf₀.₅Zr₀.₅O₂, where that layer comes nearest to the defect. A formation energy has the Fermi level there, and exchanges atoms with H₂ molecules. Atoms keep their numbers in the clean stack. The near atoms' places count from the defect's centre, with z across the layers. Each is at its periodic image nearest that, so a bond may cross the cell's edge. An IAO charge is an atom's charge in our DFT code's intrinsic atomic orbitals. A distortion includes any shift of whole layers against each other, which so small a cell can exaggerate.", "band_edges_eV": {"HSE06": {"orthorhombic Hf₀.₅Zr₀.₅O₂": {"valence": 0.0, "conduction": 5.57}, "amorphous Al₂O₃": {"valence": 0.46, "conduction": 5.9}}, "HISS": {"orthorhombic Hf₀.₅Zr₀.₅O₂": {"valence": 0.0, "conduction": 6.44}, "amorphous Al₂O₃": {"valence": 0.46, "conduction": 6.97}}, "TASK": {"orthorhombic Hf₀.₅Zr₀.₅O₂": {"valence": 0.0, "conduction": 5.2}, "amorphous Al₂O₃": {"valence": 0.57, "conduction": 6.68}}, "r²SCAN": {"orthorhombic Hf₀.₅Zr₀.₅O₂": {"valence": 0.0, "conduction": 4.45}, "amorphous Al₂O₃": {"valence": 0.55, "conduction": 4.92}}, "G₀W₀ from HSE06, in the bulk crystal, on HSE06's scale, with no like correction to the defect's levels": {"known_error": "G₀W₀'s edges aren't shown to be better than the hybrids'. It has no vertex terms or vibrations, its gap of Si is 1.41 eV, or 26% over the 1.12 measured at room temperature, and a start from r²SCAN made seven crystals' gaps 6 to 15% narrower.", "orthorhombic Hf₀.₅Zr₀.₅O₂": {"valence": -0.77, "conduction": 5.62}}}, "lowest held charges as the Fermi level rises through the gap of orthorhombic Hf₀.₅Zr₀.₅O₂": {"HSE06": ["+1", "−1"], "HISS": ["+1", "−1"], "TASK": ["+1", "−1"], "r²SCAN": ["+1", "−1"]}, "charge_transition_levels": [{"charges": "+1/0", "eV": {"HSE06": 5.78, "HISS": 6.5, "TASK": 5.29, "r²SCAN": 4.79}, "against orthorhombic Hf₀.₅Zr₀.₅O₂": {"over the conduction edge": ["HSE06", "HISS", "TASK", "r²SCAN"]}, "in_HSE06": {"both_charges_can_be_the_lowest": false, "mass_weighted_distortion_angstrom_root_u": 8.2, "note": "The two charges differ in their bonds, so the distortion and any relaxation energy include that rebonding, which may have a barrier.", "from the edges of orthorhombic Hf₀.₅Zr₀.₅O₂, eV": {"over_valence": 5.78, "under_conduction": -0.21}, "from the edges of amorphous Al₂O₃, eV": {"over_valence": 5.32, "under_conduction": 0.12}, "at the fixed atoms of charge 0": {"vertical_level_eV": 0.64, "relaxation_energy_eV": 5.13}, "eV in a cell of twice the area": 5.76}}, {"charges": "+1/−1", "eV": {"HSE06": 4.14, "HISS": 4.81, "TASK": 3.51, "r²SCAN": 3.31}, "against orthorhombic Hf₀.₅Zr₀.₅O₂": {"in the gap": ["HSE06", "HISS", "TASK", "r²SCAN"]}, "in_HSE06": {"both_charges_can_be_the_lowest": true, "mass_weighted_distortion_angstrom_root_u": 9.9, "note": "The two charges differ in their bonds, so the distortion and any relaxation energy include that rebonding, which may have a barrier.", "from the edges of orthorhombic Hf₀.₅Zr₀.₅O₂, eV": {"over_valence": 4.14, "under_conduction": 1.43}, "from the edges of amorphous Al₂O₃, eV": {"over_valence": 3.68, "under_conduction": 1.76}, "eV in a cell of twice the area": 4.14}}, {"charges": "0/−1", "eV": {"HSE06": 2.5, "HISS": 3.11, "TASK": 1.72, "r²SCAN": 1.83}, "against orthorhombic Hf₀.₅Zr₀.₅O₂": {"in the gap": ["HSE06", "HISS", "TASK", "r²SCAN"]}, "in_HSE06": {"both_charges_can_be_the_lowest": false, "mass_weighted_distortion_angstrom_root_u": 4.2, "note": "The two charges differ in their bonds, so the distortion and any relaxation energy include that rebonding, which may have a barrier.", "from the edges of orthorhombic Hf₀.₅Zr₀.₅O₂, eV": {"over_valence": 2.5, "under_conduction": 3.07}, "from the edges of amorphous Al₂O₃, eV": {"over_valence": 2.04, "under_conduction": 3.4}, "at the fixed atoms of charge 0": {"vertical_level_eV": 5.22, "relaxation_energy_eV": 2.72}, "at the fixed atoms of charge −1": {"vertical_level_eV": 0.52, "relaxation_energy_eV": 1.98}, "eV in a cell of twice the area": 2.53}}], "U = E(q+1) + E(q−1) − 2E(q), in eV, by q": {"0": {"HSE06": -3.28, "HISS": -3.39, "TASK": -3.57, "r²SCAN": -2.96}}, "charge_states": [{"charge": "+1", "formation_energy_eV": {"HSE06": -3.25, "HISS": -3.9, "r²SCAN": -2.39}, "in_HSE06": {"net_spin_moment_mu_B": 0, "atoms": [{"atom": "H286", "bonds_angstrom": {"O253": 0.97}, "iao_charge": 0.38}, {"atom": "O149", "bonds_angstrom": {"Al161": 2.026, "Hf49": 2.109, "Zr42": 2.253}, "bond_angles_degrees": [93.2, 103.0, 149.3], "iao_charge": -0.82, "iao_charge_in_the_clean_stack": -0.81}, {"atom": "Al180", "bonds_angstrom": {"O211": 1.791, "O253": 1.803, "O265": 1.816, "O137": 1.83, "O237": 1.874}, "iao_charge": 1.22, "iao_charge_in_the_clean_stack": 1.2}, {"atom": "Al200", "bonds_angstrom": {"O227": 1.819, "O254": 1.836, "O283": 1.897, "O217": 1.904, "O261": 1.91}, "iao_charge": 1.25, "iao_charge_in_the_clean_stack": 1.26}, {"atom": "O253", "bonds_angstrom": {"H286": 0.97, "Al180": 1.803, "Hf47": 2.155}, "bond_angles_degrees": [101.6, 109.8, 138.8], "iao_charge": -0.76, "iao_charge_in_the_clean_stack": -0.86}], "new_bonds_angstrom": {"Al153–O255": 2.22, "Al200–O254": 1.84, "O253–H286": 0.97}, "broken_bonds_angstrom": {"O149–Al180": 2.46, "Al200–O253": 2.76}, "largest_move_of_a_host_atom_angstrom": {"within 5 Å": 0.77, "beyond": 0.2}, "included_correction_for_periodic_images_eV": 0.05, "near_atoms_angstrom": {"O243": [-0.61, -0.05, 1.55], "Al172": [-0.81, 0.13, -1.94], "O217": [-0.75, 1.81, -1.25], "O228": [-2.06, -0.62, -0.96], "Al185": [0.56, -1.37, 1.89], "O223": [0.64, -0.83, -2.21], "O242": [1.17, 1.94, 1.18], "O241": [1.53, -2.0, 0.53], "Al152": [-2.39, -0.37, 0.98], "O146": [2.01, 1.19, -1.37], "Al197": [0.16, 2.72, -0.02], "Al201": [0.43, 1.1, 2.63], "Al196": [1.32, -2.26, -1.29], "Al175": [2.65, 1.41, 0.28], "O230": [-1.91, -2.16, 1.29], "O244": [1.59, -0.25, 2.79], "O261": [-1.35, 0.96, -3.52], "Al200": [-1.62, 2.67, -2.72], "H286": [-3.6, 1.64, -2.18], "O254": [0.01, 3.17, -3.4], "O283": [-3.02, 3.2, -1.55], "O253": [-3.72, 0.88, -2.76], "O265": [4.14, 0.5, -3.28], "O237": [-5.07, -1.27, -1.88], "Al161": [4.6, 2.72, -1.71], "Hf47": [-3.11, 0.23, -4.72], "O211": [5.6, 1.23, -1.19], "O227": [-2.47, 3.56, -4.05], "Al180": [-5.45, 0.36, -2.73], "Hf49": [3.76, 2.36, -4.57], "O137": [-5.08, -0.44, -4.34], "O149": [5.55, 2.67, -3.49], "Zr42": [-4.43, 3.68, -5.01]}}, "change of HSE06's formation energy in a cell of twice the area, eV": 0.02, "higher_forms_without_the_electronic_search": {"r²SCAN": [{"eV_higher": 0.25, "net_spin_moment_mu_B": 0, "new_bonds_angstrom": {"Al172–O274": 1.83, "O217–H286": 0.99}, "broken_bonds_angstrom": {"Al172–O217": 2.94}}, {"eV_higher": 0.32, "net_spin_moment_mu_B": 0, "new_bonds_angstrom": {"O254–H286": 0.97}}, {"eV_higher": 0.4, "net_spin_moment_mu_B": 0, "new_bonds_angstrom": {"Al201–O284": 2.22, "O243–H286": 0.97}, "broken_bonds_angstrom": {"Al201–O243": 2.69}}, {"eV_higher": 0.54, "net_spin_moment_mu_B": 0, "new_bonds_angstrom": {"O228–H286": 0.99}, "broken_bonds_angstrom": {"Al152–O228": 2.46}}, {"eV_higher": 0.7, "net_spin_moment_mu_B": 0, "new_bonds_angstrom": {"Al153–O255": 2.2, "O212–H286": 1.0}}]}}, {"charge": "0", "formation_energy_eV": {"HSE06": 2.53, "HISS": 2.61, "r²SCAN": 2.4}, "in_HSE06": {"net_spin_moment_mu_B": 1, "atoms": [{"atom": "H286", "bonds_angstrom": {}, "iao_charge": 0.04}], "largest_move_of_a_host_atom_angstrom": {"within 5 Å": 0.11, "beyond": 0.04}, "hirshfeld_spins": {"H286": 0.4, "O243": 0.2, "Al172": 0.12}, "hyperfine_couplings_MHz": [{"atom": "H286", "isotope": "H-1", "isotropic": 1040.7, "principal_values": [1032.9, 1037.2, 1052.1]}, {"atom": "O243", "isotope": "O-17", "isotropic": -116.0, "principal_values": [-182.6, -82.9, -82.6]}, {"atom": "O228", "isotope": "O-17", "isotropic": -23.7, "principal_values": [-34.2, -18.5, -18.4]}, {"atom": "O223", "isotope": "O-17", "isotropic": -17.4, "principal_values": [-32.9, -9.7, -9.7]}], "localised_orbitals": [{"eV": 1.39, "spin": "up", "filling": 1.0, "share_on_the_near_atoms": 0.93, "largest_shares": {"H286": 0.43, "O243": 0.25}}, {"eV": 4.76, "spin": "down", "filling": 0.0, "share_on_the_near_atoms": 0.9, "largest_shares": {"H286": 0.48, "O243": 0.15}}], "included_correction_for_periodic_images_eV": 0.0, "near_atoms_angstrom": {"H286": [0.0, 0.0, 0.0], "O243": [-0.62, -0.07, 1.56], "Al172": [-0.72, 0.17, -1.87], "O228": [-2.07, -0.59, -0.97], "Al185": [0.58, -1.39, 1.91], "O217": [-0.95, 1.9, -1.29], "O242": [1.07, 1.97, 1.12], "O223": [0.68, -0.86, -2.32], "O241": [1.52, -2.01, 0.53], "Al152": [-2.44, -0.34, 0.97], "O146": [1.92, 1.21, -1.42], "Al197": [0.06, 2.77, -0.1], "Al201": [0.42, 1.14, 2.63], "Al196": [1.32, -2.24, -1.31], "Al175": [2.55, 1.42, 0.24], "O230": [-1.98, -2.12, 1.28], "O244": [1.56, -0.22, 2.8]}}, "change of HSE06's formation energy in a cell of twice the area, eV": 0.0, "higher_forms_without_the_electronic_search": {"r²SCAN": [{"eV_higher": 0.73, "net_spin_moment_mu_B": 1, "new_bonds_angstrom": {"Al153–O255": 2.16, "Al200–H286": 1.77, "O217–H286": 1.27}, "broken_bonds_angstrom": {"Al200–O217": 2.93}}]}}, {"charge": "−1", "formation_energy_eV": {"HSE06": 5.03, "HISS": 5.72, "r²SCAN": 4.23}, "in_HSE06": {"net_spin_moment_mu_B": 0, "atoms": [{"atom": "H286", "bonds_angstrom": {"Al172": 1.698, "Al196": 1.86}, "bond_angles_degrees": [105.9], "iao_charge": -0.27}], "new_bonds_angstrom": {"Hf50–O223": 2.3, "Al172–H286": 1.7, "Al196–H286": 1.86}, "largest_move_of_a_host_atom_angstrom": {"within 5 Å": 0.5, "beyond": 0.14}, "localised_orbitals": [{"eV": 1.07, "spin": "both", "filling": 1.0, "share_on_the_near_atoms": 0.89, "largest_shares": {"H286": 0.41, "O223": 0.13, "O241": 0.09, "O243": 0.08}}], "included_correction_for_periodic_images_eV": 0.05, "near_atoms_angstrom": {"H286": [0.28, -0.61, -0.53], "O243": [-0.68, -0.12, 1.68], "Al172": [-0.61, 0.06, -1.82], "O228": [-2.1, -0.59, -0.98], "O217": [-0.92, 1.83, -1.27], "Al185": [0.57, -1.41, 1.89], "O242": [1.04, 1.89, 1.11], "Al152": [-2.41, -0.34, 0.95], "O146": [1.89, 1.17, -1.48], "Al196": [1.2, -2.05, -1.25], "Al197": [0.05, 2.73, -0.1], "O241": [1.58, -2.15, 0.61], "Al201": [0.38, 1.08, 2.63], "Al175": [2.52, 1.36, 0.2], "O223": [0.72, -0.91, -2.72], "O244": [1.55, -0.26, 2.81], "O230": [-2.05, -2.14, 1.29]}}, "change of HSE06's formation energy in a cell of twice the area, eV": 0.03, "higher_forms_without_the_electronic_search": {"r²SCAN": [{"eV_higher": 0.52, "net_spin_moment_mu_B": 0, "new_bonds_angstrom": {"O146–Al161": 1.99, "Al170–O217": 1.91, "Al195–H286": 1.84, "Al200–H286": 1.61}, "broken_bonds_angstrom": {"O149–Al161": 2.8, "Al200–O217": 3.23}}, {"eV_higher": 0.69, "net_spin_moment_mu_B": 0, "new_bonds_angstrom": {"Zr31–O130": 2.5, "Al157–H286": 1.59, "Al161–H286": 1.62}, "broken_bonds_angstrom": {"O149–Al161": 2.88}}, {"eV_higher": 0.99, "net_spin_moment_mu_B": 0, "new_bonds_angstrom": {"Hf50–O223": 2.4, "Al171–O228": 1.9, "Al172–H286": 1.83, "Al192–H286": 1.63, "Al196–O228": 1.9}, "broken_bonds_angstrom": {"Al151–O285": 2.32, "Al152–O228": 2.99, "Al192–O228": 3.14, "Al196–O219": 2.41}}, {"eV_higher": 1.13, "net_spin_moment_mu_B": 0, "new_bonds_angstrom": {"Al171–O228": 1.89, "Al172–H286": 1.85, "Al192–H286": 1.61}, "broken_bonds_angstrom": {"Al192–O228": 2.83}}, {"eV_higher": 1.34, "net_spin_moment_mu_B": 0, "new_bonds_angstrom": {"Al179–H286": 1.69, "Al195–H286": 1.65}}]}}], "agreement_of_the_functionals": {"formation_energies_of_one_sign": "3 of 3"}, "run_times": ["r²SCAN relaxation in our DFT code (285 atoms): 179 s on 16 vCPUs (AMD EPYC).", "search of the defect's forms with the learned potential PET-MAD, 2 runs (286 atoms): 612 to 673 s each on 16 vCPUs (AMD EPYC).", "r²SCAN single point with a search for lower states in our DFT code (285 atoms): 318 s on 16 vCPUs (AMD EPYC).", "r²SCAN rough single points on the proposed forms in our DFT code, 5 runs (286 atoms): 119 to 261 s each on 16 vCPUs (AMD EPYC, AMD EPYC 9755, Intel Xeon).", "r²SCAN relaxation in our DFT code, 30 runs (285 to 286 atoms): 13 to 33 s each on one H100.", "relaxations with a learned potential, and not DFT, 6 runs (286 atoms): 12 to 21 s each on one shared H100.", "r²SCAN single point with a search for lower states in our DFT code, 5 runs (286 atoms): 16 to 17 s each on one H100.", "HSE06 relaxation in our DFT code (285 atoms): 685 s on 16 vCPUs (AMD EPYC).", "HSE06 single point with a search for lower states in our DFT code (285 atoms): 51 s on one H200.", "HSE06 relaxation in our DFT code, 7 runs (286 to 571 atoms): 19 to 89 s each on one H100.", "HSE06 single point with a search for lower states in our DFT code, 6 runs (286 atoms): 50 to 98 s each on one H100.", "HISS single point with a search for lower states in our DFT code, 3 runs (286 atoms): 62 to 73 s each on one H100.", "HISS single point with a search for lower states in our DFT code (285 atoms): 72 s on one H200.", "TASK single point with a search for lower states in our DFT code, 3 runs (286 atoms): 16 to 18 s each on one H100.", "TASK single point with a search for lower states in our DFT code (285 atoms): 287 s on 16 vCPUs (AMD EPYC)."]}